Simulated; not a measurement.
{"formula": "Fe2(C2O4)(HPO4)2·4H2O", "space_group": "P2_1/c", "property": "magnetic ground state among collinear orders", "method": {"name": "r²SCAN+U+rVV10 (U = 2.5 eV on Fe)", "program": "dft", "known_error": "On oxides and halides with a U in our tests, it told rightly whether a magnet has a net moment or is an antiferromagnet in 158 of 184, missed measured ordered moments by 0.3 μB on average, and gave an order to 10 of 11 that really have none. Its competing phases and elements may have used any of our builds. Put on one zero, their energies agreed within 0.13 meV per atom in nine of ten, but about one magnetic run in fifty ended in another state."}, "notes": ["The moments are spins alone, and a site's is that within a sphere whose radius is about 0.4 of its atom's shortest bond.", "A label such as O1 counts that element's sites, in the structure's order.", "In our tests on oxides, the gap in r²SCAN with a U missed measured ones by 0.5 eV on average, and was about as often too wide as too narrow."], "caution": "Some of these results are doubtful; see the notes after them.", "structure": {"cell": {"a": 8.035, "b": 6.553, "c": 12.183, "beta": 110.7}, "sites": [["Fe", "4e", 0.1768, 0.1847, 0.4046], ["H", "4e", 0.1019, 0.5703, 0.3491], ["H", "4e", 0.1711, 0.5436, 0.4901], ["H", "4e", 0.2537, 0.4962, 0.6793], ["H", "4e", 0.3489, 0.6962, 0.1819], ["H", "4e", 0.4227, 0.52, 0.6502], ["C", "4e", 0.4571, 0.6024, 0.9741], ["P", "4e", 0.1909, 0.0739, 0.674], ["O", "4e", 0.0552, 0.5748, 0.1918], ["O", "4e", 0.1041, 0.0196, 0.9135], ["O", "4e", 0.1326, 0.1538, 0.5498], ["O", "4e", 0.2284, 0.2473, 0.2601], ["O", "4e", 0.2935, 0.599, 0.9146], ["O", "4e", 0.3059, 0.9188, 0.1338], ["O", "4e", 0.3715, 0.5478, 0.2054], ["O", "4e", 0.4434, 0.2447, 0.0042]], "relaxed_in": "r²SCAN+U+rVV10 (U = 2.5 eV on Fe)", "starting_structure": "a measured one from the Crystallography Open Database"}, "values": {"magnetic_order": "antiferromagnetic", "kind_of_order_is_decided_in_this_method": true, "net_moment_μB_per_formula_unit": 0.0, "site_moments_μB": {"Fe": [4.01, -4.01], "O1": [0.07, -0.07], "O2": [0.03, -0.03], "O3": [0.08, -0.08], "O4": [0.07, -0.07], "O5": [0.05, -0.05], "O8": [0.05, -0.05]}, "list_of_orders": [{"order": "the ground state's order (spins opposed in all of the Fe–Fe pairs at 4.90 Å, none at 5.04 Å and all at 5.45 Å)", "energy_meV_per_magnetic_atom": -16.6}, {"order": "spins opposed in none of the Fe–Fe pairs at 4.90 Å, all at 5.04 Å and all at 5.45 Å", "energy_meV_per_magnetic_atom": -16.5}, {"order": "spins opposed in all of the Fe–Fe pairs at 4.90 Å, half at 5.04 Å and all at 5.45 Å", "energy_meV_per_magnetic_atom": -14.8}, {"order": "spins opposed in none of the Fe–Fe pairs at 4.90 Å, half at 5.04 Å and all at 5.45 Å", "energy_meV_per_magnetic_atom": -13.7}, {"order": "parallel spins", "energy_meV_per_magnetic_atom": 0}]}, "ground_state": {"method": "r²SCAN+U+rVV10", "program": "dft", "energy_above_hull_meV_per_atom": 23}, "notes_on_the_results": {"notes": ["By their coarse meshes of k-points, the list's energies can be several meV off.", "Spins are opposed in all of the Fe–Fe pairs at 4.90 Å and in none at 5.04 Å. The spins form alternating (1 0 −1) layers, 3.8 Å apart.", "This is the lowest state found from 14 collinear starts. The list's distances and energies, per Fe, are from rougher runs with fewer k-points, on the structure relaxed from parallel spins. With the two compared states relaxed and with the full k-points, this state lies 16.7 meV per Fe below parallel spins. The list leaves out further states, from −13.1 up."]}}